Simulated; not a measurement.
{"formula": "Li5TlO4", "space_group": "P4_2/nmc", "property": "point defect", "of": {"defect": "Cl on O's site", "site": ["O", "8g", 0.25, 0.6359, 0.0238]}, "method": {"name": "HSE06 supercell at one k-point, with the atoms held where r²SCAN left them after a search in PBEsol, and corrected for its size", "program": "VASP 6.6.1, with our DFT code for the band gap and the permittivities, and pydefect 0.10.1 for the correction"}, "notes": ["Charges from +1 to −1 were calculated, in a supercell of 160 atoms whose images lie 9.4 Å apart. There, at one mean-value k-point, away from Γ, VASP relaxed twelve defect structures with PBEsol, and then, with r²SCAN, the best at each charge that the defect held. A relaxation stops, often at its first step in the second functional, once it is predicted to gain under 4 meV more in the first or 8 meV in the second, and that gain is counted. One that runs out of steps may have up to 50 meV left. The size correction (after Kumagai and Oba) uses a static permittivity of 9.1 to 12.4 by axis. Of three sites it is on the one that is lowest at a charge of +1, by 0.21 and 0.42 eV in PBEsol. Its other charges were started only there, and on another site its levels may differ.", "Only the nearest neighbours are listed, so longer bonds may be left out.", "In such a compound of Tl, HSE06's gap may be too wide as well as too narrow, and the levels' depths err with it.", "The remaining notes are on the crystal's structure and ground state.", "The gap in r²SCAN is typically 20 to 30% too narrow, by our tests."], "caution": "Some of these results are doubtful; see the notes after them.", "values": {"host_band_gap_eV": 3.3, "stable_charges": [1, 0], "further_charges_may_be_stable": true, "transition_levels": [{"charges": "+1/0", "above_valence_band_eV": null, "below_conduction_band_eV": null}]}, "structure": {"origin_choice": 2, "cell": {"a": 13.197, "c": 4.707}, "sites": [["Li", "2a", 0.75, 0.25, 0.75], ["Li", "2b", 0.75, 0.25, 0.25], ["Li", "4d", 0.25, 0.25, 0.1543], ["Li", "8f", -0.0113, 0.0113, 0.25], ["Li", "8f", 0.1204, 0.8796, 0.25], ["Li", "16h", 0.11, 0.1413, 0.6849], ["Tl", "8g", 0.25, 0.5231, 0.7113], ["O", "8g", 0.25, 0.1338, 0.9117], ["O", "8g", 0.25, 0.6359, 0.0238], ["O", "16h", 0.0101, 0.1143, 0.9699]], "relaxed_in": "r²SCAN", "starting_structure": "a measured one from the Crystallography Open Database"}, "ground_state": {"method": "r²SCAN", "program": "our DFT code", "energy_above_hull_meV_per_atom": 0, "magnetic_order": "none"}, "notes_on_the_results": {"notes": ["VASP then ran HSE06 on two of the defect's structures and on the perfect cell, with the atoms held. Those are the states that were stable in r²SCAN or might become so, and the hybrid hasn't tested any other charge. The valence-band top is the perfect cell's highest level, moved by r²SCAN's step from its k-point to the true top, and the gap of 3.3 eV is HSE06's by our DFT code. These values leave out spin–orbit coupling, which hardly changes the ground state's gap.", "As the Fermi level rises through the gap, the defect's charge goes from +1 to 0. (+1/0) isn't settled: at a charge of 0, the study in r²SCAN, with self-interaction taken out, traps its electron, and the hybrid binds it less than that study does, and by under 0.6 eV if at all, on a structure from that study. It isn't known whether the defect can turn negative.", "Counting from the valence-band top, the study from r²SCAN's energies, in the same gap, has (+1/0) at 2.67 eV. That study's energy at a charge of 0 isn't plain r²SCAN's, whose self-interaction tends to spread a carrier. The trapped electron's energy is taken from its orbital, as calculated in the same structure without that carrier. Not all of that study's levels are settled.", "At a charge of +1, it has 4 Li at 2.28 to 2.39 Å and 1 Tl at 2.63 Å, where O had 4 Li at 1.84 to 2.02 Å and 1 Tl at 2.09 Å, and lies 0.3 Å off the site, and one Tl atom has moved 0.8 Å away from the defect's site.", "With self-interaction taken out, the study in r²SCAN traps an electron 0.64 eV from the conduction-band bottom, at a charge of 0. Methods can differ by half an eV or more on such a carrier, even on one structure.", "At a charge of −1 the extra electrons spread widely from each of the search's usual starting structures that settled in PBEsol, whose conduction band lies too low. So four distorted starting structures were relaxed again at a k-point where that band lies 0.53 eV higher. None gave a settled structure with those electrons localised in the gap. A DX centre isn't ruled out.", "These further numbers aren't settled. A state at a charge of 0 isn't counted, since a carrier is bound less than in r²SCAN with its self-interaction taken out. If it is counted, then by HSE06's own states, at +1 and 0, (+1/0) lies 0.09 eV below the conduction-band bottom.", "No starting structure put a second electron into the first one's distortion, so a state with two may lie lower than any here, which would deepen its level or add one."], "on_the_method": {"known_error": "Twenty donors' levels were 0.13 eV from measured ones on average, but the eight deeper than 0.1 eV were 0.3 off and the worst 1.2."}}, "run_times": {"this_property": ["Our DFT code, HSE06 single point with band energies (80 atoms, 12 k-points, bands at 2 k-points): 6.7 min on 32 vCPUs (Intel Xeon).", "Our DFT code, r²SCAN single point with band energies (80 atoms, 32 k-points, bands at 4 k-points): 31 s on 16 vCPUs (Intel Xeon).", "Our DFT code, r²SCAN DFPT Γ-point phonons, permittivity and Born charges with their ground state (80 atoms, 16 k-points, further k-points of its own for the field's response): 6.9 min on 16 vCPUs (Intel Xeon).", "pydefect, finite-size charge corrections, 16 runs: 2 to 7 s each on 4 vCPUs, summing to 63 s.", "Its runs, timed or not, include those on the perfect crystal, and the semilocal search for the defect's structures."]}}